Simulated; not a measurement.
{"formula": "Ta5Ru3", "space_group": "Cmmm", "property": "Bader charges", "method": {"name": "r²SCAN, with Bader's analysis of the density", "program": "our DFT code", "known_error": "In our tests on over 100 crystals, our DFT code's and VASP's mean charges of an element differed by 0.01 e in the median, and by about 0.3 e at most, in perchlorates, where our DFT code's match a calculation with all the electrons."}, "notes": ["Sites are numbered by element in the order of the structure's list, and are given only where an element's atoms differ by 0.05 e or more.", "A Bader charge is not an oxidation state: in a salt it's usually smaller, and in an alloy it also counts how the atoms share the space.", "Our own script averages the atoms' charges, and gives any maximum of the density on a bond between two like atoms of a non-metal or metalloid to those atoms.", "Electrons between the atoms, as in an electride, count as an atom's unless the density has a maximum there.", "The values leave out spin–orbit coupling."], "values": {"mean_charges_e": {"Ta": 0.77, "Ru": -1.28}, "charges_of_unlike_sites_e": {"Ta1": 0.0, "Ta2": 0.95, "Ta3": 0.97, "Ru1": -1.24, "Ru2": -1.29}, "mean_basin_volumes_Å3": {"Ta": 14.7, "Ru": 18.6}}, "structure": {"cell": {"a": 6.387, "b": 8.987, "c": 4.5}, "sites": [["Ta", "2a", 0, 0, 0], ["Ta", "4e", 0.25, 0.25, 0], ["Ta", "4h", 0.2508, 0, 0.5], ["Ru", "2b", 0.5, 0, 0], ["Ru", "4j", 0, 0.2552, 0.5]], "relaxed_in": "r²SCAN", "starting_structure": "a calculated one from the Alexandria database"}, "ground_state": {"method": "r²SCAN", "program": "our DFT code", "energy_above_hull_meV_per_atom": 14, "magnetic_order": "none"}, "run_times": {"this_property": ["Our DFT code, r²SCAN single point with Bader charges (8 atoms, 672 k-points): 45 s on 4 vCPUs (AMD EPYC)."]}}